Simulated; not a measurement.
{"formula": "AgGa2S4", "space_group": "P-42m", "property": "electric field gradients and quadrupole couplings", "method": {"name": "r²SCAN", "program": "dft", "known_error": "In our tests on 74 crystals, none a known magnet or with a U, 83 quadrupole couplings lay typically 10% from the measured ones, but small ones can be far off, and in four salts with nearly degenerate d orbitals Fe's Mössbauer splittings were mostly 1.6 to 3 times too large."}, "notes": ["The gradients are for atoms at rest. Vzz is the tensor's principal value of largest size. A coupling is the size of eQVzz/h, for the isotope's tabulated quadrupole moment Q (Stone, IAEA, INDC(NDS)-0833, 2021).", "The gradients are those of the magnetic state, whose order, uneven filling of the orbitals or slight distortion can give a site a gradient or an asymmetry that the structure's symmetry forbids. Where it makes a site's atoms differ, the largest is given. An NQR line leaves out the hyperfine field of that order, which would split it."], "caution": "Some of these results are doubtful; see the notes after them.", "values": {"sites": {"Ag": {"Vzz_1e21_V_per_m2": -4.42, "asymmetry": 0.0}, "Ga": {"Vzz_1e21_V_per_m2": 1.25, "asymmetry": 0.21, "Vzz_axis": "at right angles to c", "isotope": "69Ga", "quadrupole_coupling_size_MHz": 5.17, "highest_NQR_line_MHz": 2.6}, "S": {"Vzz_1e21_V_per_m2": -5.34, "asymmetry": 0.83, "isotope": "33S", "quadrupole_coupling_size_MHz": 8.97, "highest_NQR_line_MHz": 4.97}}}, "structure": {"cell": {"a": 5.063, "c": 6.052}, "sites": [["Ag", "1a", 0, 0, 0], ["Ga", "2f", 0.5, 0, 0.5], ["S", "4n", 0.2669, 0.2669, 0.2669]], "relaxed_in": "r²SCAN", "starting_structure": "a calculated one from the Alexandria database"}, "ground_state": {"method": "r²SCAN", "program": "dft", "energy_above_hull_meV_per_atom": 98, "magnetic_order": "ferromagnetic", "kind_of_order_is_decided_in_this_method": false}, "notes_on_the_results": {"notes": ["By Löwdin's projections, Ga's p orbital along the axis of Vzz holds 0.56 electrons, and the two across it 0.57 each on average. These counts move charge from anions to cations, so they compare only between sites with like neighbours, and to about 0.03 electron. In our tests an imbalance of under 0.2 electron followed the gradient poorly.", "At Ag and S, a coarser mesh of k-points may change the gradient by up to a quarter, or by 0.04 × 10²¹ V/m² where it is small.", "Where the asymmetry is near 1, Vzz's sign and axis say little.", "The remaining notes are on the crystal's structure and ground state.", "The magnetic order is undecided, since no order with opposed spins was tried. DFT often gives a metal weak moments that the real one lacks, so this one's may not be real."]}, "run_times": {"this_property": ["r²SCAN single point with electric field gradients, 2 runs (7 atoms, spin-polarised): 67 s (1,134 k-points) and 1.8 min (2,592 k-points) on 16 vCPUs (AMD EPYC).", "r²SCAN single point (7 atoms, 588 k-points, spin-polarised): 79 s on 4 vCPUs (AMD EPYC).", "Together these used 52 vCPU-minutes."]}}